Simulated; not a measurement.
{"formula": "CaO", "space_group": "Fm-3m", "property": "the elastic constants, and the bulk, shear and Young's moduli", "method": {"name": "small strains, starting from the crystal as relaxed in vdW-DF2", "program": "VASP 6.6.1", "run_in": "vdW-DF2", "as_run": ["VASP strained the relaxed crystal, in vdW-DF2."], "in_general": "The cell is strained slightly along each independent direction, its atoms are relaxed, and the elastic constants are read from the stresses, in the ground state's own method and magnetic order. The moduli are Hill's means for a dense polycrystal at 0 K. They say how a perfect crystal gives at first, and nothing of when it yields or breaks. Our DFT code, VASP or ABINIT gives the forces and stresses, and our own scripts fit the constants to them. Outside our DFT code they also relax the atoms, and they correct VASP's stress for its cutoff."}, "notes": ["VASP strained the relaxed crystal, in vdW-DF2."], "values": {"bulk_modulus_in_GPa": 105, "shear_modulus_in_GPa": 74, "Young's_modulus_in_GPa": 180}, "structure": {"cell": {"a": 4.877}, "sites": [["Ca", "4a", 0, 0, 0], ["O", "4b", 0.5, 0.5, 0.5]], "relaxed_in": "vdW-DF2", "starting_structure": "a measured one from the Crystallography Open Database"}, "notes_on_the_results": {"notes": ["Elastic constants in GPa (atoms relaxed under strains of about 1%): C₁₁ = 202, C₁₂ = 55.9, C₄₄ = 75.3.", "A polycrystal, by Hill's mean: bulk modulus 105 GPa, shear modulus 74.4 GPa, Young's modulus 180 GPa, Poisson's ratio 0.21."]}, "run_times": {"this_calculation": ["The learned potential PET-OMat, finite-difference Hessian to precondition DFT's relaxation, 2 runs (2 atoms): 1 s each on 4 vCPUs (AMD EPYC).", "VASP, vdW-DF2 relaxation in a fixed cell for the elastic constants, 2 runs (2 atoms, 9×9×9 k-mesh, 1 step): 21 to 26 s each on 16 vCPUs.", "Together these used 13 vCPU-minutes."]}}